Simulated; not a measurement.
{"formula": "HoErY2N4", "space_group": "P2/m", "property": "band gap", "method": {"name": "HSE06, without phonons or spin–orbit coupling", "program": "our DFT code", "known_error": "In our tests on six semiconductors with 4f electrons in the core, HSE06's gap was narrower than the measured one, mostly an edge of absorption, by 0.35 eV on average and by up to 0.6."}, "notes": ["Real 4f levels can lie within the gap, and absorb light below it.", "Coordinates of k are in the reciprocal axes of the conventional cell.", "The remaining notes are on the crystal's structure and ground state.", "Ho and Er are calculated as trivalent, with their 4f electrons held in the core, so those moments and levels are left out. Their PAW files are pslibrary's, regenerated with an added f projector that was set by agreement with VASP."], "structure": {"cell": {"a": 5.959, "b": 3.44, "c": 5.96, "beta": 109.47}, "sites": [["Ho", "1a", 0, 0, 0], ["Er", "1e", 0.5, 0.5, 0], ["Y", "1f", 0, 0.5, 0.5], ["Y", "1g", 0.5, 0, 0.5], ["N", "2m", 0.2516, 0, 0.7529], ["N", "2n", 0.2498, 0.5, 0.2476]], "relaxed_in": "r²SCAN", "starting_structure": "a calculated one from the Alexandria database"}, "values": {"band_gap_eV": 1.01, "gap_type": "direct", "valence_top_at": "Γ", "conduction_bottom_at": "Γ", "least_direct_gap_eV": 1.01}, "ground_state": {"method": "r²SCAN", "program": "our DFT code", "energy_above_hull_meV_per_atom": 3, "band_gap_eV": 0.51, "magnetic_order_without_4f_moments": "none"}, "notes_on_the_results": {"notes": ["The conduction bands are as low at the zone-boundary point k = (0.5, 0.5, −0.5), to within 0.01 eV."]}, "run_times": {"this_property": ["Our DFT code, HSE06 single point with band energies (8 atoms, 128 k-points, bands at 2 k-points): 42 s on 16 vCPUs (AMD EPYC)."]}}